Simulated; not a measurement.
{"formula": "Na2MgZr2Se6", "space_group": "C2/m", "property": "electric field gradients and quadrupole couplings", "method": {"name": "r²SCAN+rVV10", "program": "dft", "known_error": "In our tests on 74 crystals, 83 quadrupole couplings of various elements lay typically 10% from the measured ones, and within 25% four times in five, though small ones can be far off."}, "notes": ["The gradients are for atoms at rest. Vzz is the tensor's principal value of largest size. A coupling is the size of eQVzz/h, for the isotope's tabulated quadrupole moment Q (Stone, IAEA, INDC(NDS)-0833, 2021). A site's number counts its element's sites in the structure's order.", "The remaining notes are on the crystal's structure and ground state.", "The gap in r²SCAN+rVV10 is typically 20 to 30% too narrow, by our tests."], "structure": {"cell": {"a": 6.685, "b": 11.645, "c": 7.262, "beta": 107.81}, "sites": [["Na", "4g", 0, 0.1649, 0], ["Mg", "2c", 0, 0, 0.5], ["Zr", "4h", 0, 0.3332, 0.5], ["Se", "4i", 0.2658, 0, 0.2785], ["Se", "8j", 0.2432, 0.1691, 0.722]], "relaxed_in": "r²SCAN+rVV10", "starting_structure": "a calculated one from the Alexandria database"}, "values": {"sites": {"Na": {"Vzz_1e21_V_per_m2": -0.197, "asymmetry": 0.42, "Vzz_axis": "at 44° to its shortest bond (to Se)", "isotope": "23Na", "quadrupole_coupling_size_MHz": 0.495, "highest_NQR_line_MHz": 0.255}, "Mg": {"Vzz_1e21_V_per_m2": -0.3, "asymmetry": 0.38, "isotope": "25Mg", "quadrupole_coupling_size_MHz": 1.42, "highest_NQR_line_MHz": 0.415}, "Zr": {"Vzz_1e21_V_per_m2": -1.03, "asymmetry": 0.36, "isotope": "91Zr", "quadrupole_coupling_size_MHz": 4.36, "highest_NQR_line_MHz": 1.28}, "Se1": {"Vzz_1e21_V_per_m2": 1.33, "asymmetry": 0.65}, "Se2": {"Vzz_1e21_V_per_m2": 1.12, "asymmetry": 0.76}}}, "ground_state": {"method": "r²SCAN+rVV10", "program": "dft", "energy_above_hull_meV_per_atom": 3, "magnetic_order": "none"}, "run_times": {"this_property": ["r²SCAN+rVV10 single point with electric field gradients (11 atoms, 180 k-points): 18 s on 16 vCPUs (Intel Xeon)."]}}